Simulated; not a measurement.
{"formula": "CuMgSi2O6", "space_group": "C2/c", "property": "effective masses", "method": {"name": "r²SCAN without spin–orbit coupling or phonons, as the bare bands' conductivity masses, averaged over each edge's carriers at 300 K", "program": "The DFT code and BoltzTraP2 26.3.1"}, "notes": ["A carrier's mass is the harmonic mean over directions.", "The distance to the next band is the least at one k-point, among the states within 0.1 eV of the edge.", "The moments are held in their order, which a real crystal may have lost at 300 K. Another order, even of nearly the same energy, can halve or double a heavy mass.", "Values are capped at 50 mₑ. A heavier mass is only rough, and the interpolation's noise can make it far too light.", "The remaining notes are on the crystal's structure and ground state.", "r²SCAN can choose the wrong magnetic order, or give one to a crystal that really has none."], "caution": "Some of these results are doubtful; see the notes after them.", "structure": {"cell": {"a": 9.467, "b": 9.096, "c": 4.936, "beta": 104.25}, "sites": [["Cu", "4e", 0, 0.0995, 0.25], ["Mg", "4e", 0, 0.7324, 0.25], ["Si", "8f", 0.203, 0.4106, 0.2961], ["O", "8f", 0.1193, 0.0976, 0.6273], ["O", "8f", 0.1224, 0.2723, 0.1334], ["O", "8f", 0.1518, 0.4431, 0.5897]], "relaxed_in": "r²SCAN", "starting_structure": "a calculated one from the Alexandria database"}, "values": {"electron_mass_mₑ": "over 50", "electron_masses_by_direction_mₑ": {"at 3° from the normal to the ab plane": 46, "along b": 47, "at 3° from a": "over 50"}, "electron_density_of_states_mass_mₑ": 17, "effective_density_of_conduction_states_at_300_K_per_cm3": 1.8e+21, "distance_to_the_next_conduction_band_of_its_spin_eV": 0.0, "hole_mass_mₑ": 17, "hole_masses_by_direction_mₑ": {"along b": 8.2, "along [10−1]": 26, "at 23° from the normal to the ab plane": "over 50"}, "hole_density_of_states_mass_mₑ": 12, "effective_density_of_valence_states_at_300_K_per_cm3": 1e+21, "distance_to_the_next_valence_band_of_its_spin_eV": 0.0}, "ground_state": {"method": "r²SCAN", "program": "dft", "energy_above_hull_meV_per_atom": 64, "magnetic_order": "antiferromagnetic"}, "notes_on_the_results": {"notes": ["Electrons: 45.6 mₑ at 3° from the normal to the ab plane, 46.6 along b and 110 at 3° from a, with a harmonic mean of 57. Their density-of-states mass, with all bands and valleys, is 17.3 mₑ. At the edge's own wavevector, the next band of its spin lies 0.09 eV higher. Among the states within 0.1 eV of the edge, that vertical distance falls to zero.", "Holes: 8.18 mₑ along b, 26.0 along [10−1] and 53 at 23° from the normal to the ab plane, with a harmonic mean of 16.7. Their density-of-states mass, with all bands and valleys, is 11.7 mₑ. At the edge's own wavevector, the next band of its spin lies 0.09 eV lower. Among the states within 0.1 eV of the edge, that vertical distance falls to zero.", "The gap of these bands, 1.12 eV, is well under HSE06's, 3.84, but HSE06 can overstate the gaps of such compounds, so either may be the nearer.", "The magnetic cell is twice as large as the crystal's primitive cell. That folds the bands, so the next band can be the same one, brought from another wavevector.", "The remaining notes are on the crystal's structure and ground state.", "The crystal's relaxation moved far from the starting structure.", "Another structure of this formula, one from the Materials Project in space group Pbca, lies 42 meV per atom below the crystal.", "Without a U, the gap in r²SCAN of a compound with moments on an open d shell can be several times too narrow."], "on_the_method": {"known_error": "We have no test on magnets or on bands as narrow as its electrons' and holes', whose masses depend strongly on the functional, and whose real carriers often hop as small polarons."}}, "run_times": {"this_property": ["r²SCAN single point with band energies, 4 runs (40 atoms, 96 k-points, spin-polarised): from 37 s (bands at 103 k-points) to 7.8 min (bands at 320 k-points) on 16 vCPUs, summing to 13 min.", "BoltzTraP2, band interpolation and Boltzmann transport (40 atoms, 8 bands, 123 irreducible k-points): 3 s on 4 vCPUs (Intel Xeon).", "Together these used 3.6 vCPU-hours."]}}